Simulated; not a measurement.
{"material": "amorphous SiO₂/largely crystalline HfO₂ with an oxide layer of 75% Ba and 25% V", "family": "dipole layers between amorphous silica and largely crystalline hafnia", "design": {"dopant": "V", "codopant": "Ba", "share": 75}, "added_cations_1e14_per_cm2": {"Ba": 5.44, "V": 1.81}, "method": "Learned potentials made this structure. NEP89 quenched the two films, and PET-MAD relaxed them, and then, with every mass set to 25 u, melted the middle of the stack at 5000 K, held it at 3200 K for 4.5 ps, cooled it to 1400 K in 9 ps and then to 100 K, and relaxed it. r²SCAN at 500 eV (PAW, Γ point, dipole correction) then relaxed it for up to 12 steps, towards 0.12 eV/Å. Atoms tagged 0 stayed where the potentials put them, and those tagged 2 moved as one body. The undoped stacks' and crystalline oxides' values were calculated beforehand in the DFT code, with the same PAW files. A threshold shift is the vacuum step of a blank, which is the same stack with a layer of HfO₂, less this stack's.", "check_against_measurements": "This method missed its check: for six elements, differences between mean shifts were 0.32 V off, where 0.25 was allowed and predicting no change gives 0.44. That supports a large change's direction, and not its size. The other quantities are unchecked. No measured shift was compared for Ba. No measured shift was compared for V.", "limits": "There is no silicon channel, gate metal or fixed charge, and the layer was put at the interface by hand. The potentials have no explicit long-range electrostatics. PET-MAD's energies favour large dipoles more than r²SCAN's do, so it probably exaggerates differences between layers. The slab's free faces can set its gap. The melt's height is fixed by an assumed volume for each oxide, which the added thickness mostly repeats.", "note": "This is one small glass. Its step scatters from glass to glass by 0.6 to 1.2 V, depending on the layer, so only the mean of many is a prediction. A state's shares are as the DFT code divides it among the atoms, and another division would give other shares.", "zero_of_the_shifts": "The blank only adds HfO₂ to HfO₂, which should shift nothing, yet its vacuum step lies 0.26 ± 0.05 V from that of the stack with no layer, for an unknown cause. So the zero of these shifts is unsure by about that much, and those from the blank were mostly more negative than the measured ones.", "threshold_shift_of_all_cells_V": {"mean": -1.229, "standard_error": 0.091, "cells": 128, "mean_from_the_stack_with_no_layer": -0.965}, "r2SCAN": {"vacuum_step_hafnia_less_silica_eV": -0.157, "slab_gap_eV": 2.447, "highest_filled_state_shares": {"O": 0.91, "Si": 0.0, "Hf": 0.0, "Ba": 0.09, "V": 0.0}, "lowest_empty_state_shares": {"O": 0.29, "Si": 0.0, "Hf": 0.03, "Ba": 0.01, "V": 0.66}, "threshold_shift_V": -0.897, "largest_force_left_eV_per_angstrom": 0.212, "dopants": {"Ba": {"effective_coordination_number": 5.36, "oxygen_bond_angstrom": 2.713, "share_of_its_oxygens_on_Si": 0.14, "share_of_its_oxygens_on_Hf": 0.77}, "V": {"effective_coordination_number": 3.8, "oxygen_bond_angstrom": 1.7, "share_of_its_oxygens_on_Si": 0.12, "share_of_its_oxygens_on_Hf": 0.5}}, "Si_O_Si_bridges": 46, "oxygens_on_one_Si": 4, "O_O_bonds": 0}, "structure_from_the_learned_potentials": {"cell_angstrom": [10.5, 10.5, 30.0], "elements": "O Si O O O Si Si Si Si O O Si O O Si O O Si O O O Si O O O O O Si Si Si O O O O O Si O Si O Si O O O Si Si O O O Si Si O O Si O Si O O O O O O Si O O Si O O O O O O Si Hf O O Hf O Hf O Hf O O Hf O Hf O O O O O Hf Hf Hf O O Hf O O O Hf O Hf O Hf O O O O Hf Hf Hf Hf O Hf O O O Hf O O O O O Hf O Hf O O O O Hf O O O O Hf O O O O O Hf O O O Ba V O O O O V O Ba O O O Ba Ba Ba O O Ba", "tags": "0001011010000111101011011110001101000101110000011001111010000110010101112222112111222211111122212211222211112211122221122121221111122111212222111111111111111111111", "positions_angstrom": [[9.705, 2.914, 5.384], [5.353, 4.503, 6.794], [2.316, 9.972, 5.908], [6.222, 3.449, 10.633], [0.91, 6.389, 7.724], [9.054, 5.978, 12.072], [6.544, 9.704, 11.182], [0.956, 6.766, 6.125], [1.427, 7.001, 11.761], [6.154, 0.969, 7.99], [7.594, 1.298, 5.822], [10.492, 2.656, 8.534], [0.578, 3.699, 7.438], [7.287, 8.413, 10.562], [4.877, 2.606, 11.047], [1.437, 7.192, 10.145], [1.678, 10.227, 10.657], [9.18, 1.547, 6.16], [5.435, 10.048, 10.083], [6.654, 5.392, 6.415], [1.242, 3.508, 11.706], [1.29, 9.837, 12.233], [1.204, 1.643, 8.912], [10.136, 9.746, 12.241], [7.858, 6.254, 13.055], [5.117, 1.621, 12.272], [9.27, 4.337, 12.196], [7.882, 5.614, 7.42], [3.874, 9.891, 6.445], [2.011, 6.292, 8.91], [0.029, 6.585, 12.441], [6.31, 6.116, 10.11], [5.508, 2.968, 6.277], [2.516, 5.816, 12.082], [10.183, 0.298, 5.81], [0.75, 9.684, 6.374], [4.953, 0.424, 5.742], [7.619, 7.065, 9.747], [9.308, 1.839, 7.759], [2.445, 4.44, 11.191], [9.749, 0.174, 9.864], [3.841, 3.742, 11.511], [0.666, 5.363, 5.302], [6.073, 1.426, 6.424], [3.725, 6.947, 6.607], [9.153, 5.271, 6.576], [5.13, 4.514, 8.415], [2.264, 4.838, 9.621], [10.168, 3.245, 11.43], [10.303, 4.247, 6.117], [4.221, 5.457, 6.15], [9.91, 3.368, 9.845], [0.797, 0.117, 9.342], [6.6, 1.139, 14.315], [6.316, 4.598, 9.506], [3.804, 10.355, 8.009], [9.73, 1.809, 11.988], [2.442, 7.147, 5.671], [4.506, 8.368, 6.37], [0.769, 9.697, 8.007], [0.193, 8.203, 5.908], [5.342, 0.528, 13.461], [7.698, 0.291, 11.462], [7.91, 7.113, 8.071], [4.909, 0.551, 8.959], [1.94, 8.342, 12.452], [7.689, 4.542, 8.642], [4.322, 1.841, 9.74], [3.37, 6.848, 8.204], [1.843, 0.173, 13.44], [8.888, 6.401, 10.494], [9.304, 0.354, 11.409], [0.933, 6.542, 24.26], [0.924, 2.54, 22.692], [0.933, 5.065, 22.876], [4.431, 1.288, 24.272], [4.515, 0.875, 19.019], [2.882, 9.984, 19.095], [2.682, 5.392, 24.692], [0.788, 2.215, 20.695], [6.121, 3.672, 21.071], [2.753, 6.431, 20.752], [6.18, 3.952, 23.166], [6.183, 0.14, 24.698], [0.929, 1.285, 24.272], [7.929, 10.319, 22.878], [7.631, 8.757, 18.846], [2.65, 3.648, 20.922], [6.231, 6.414, 20.846], [3.364, 8.083, 15.404], [6.235, 4.917, 19.508], [4.434, 2.217, 20.553], [7.931, 6.541, 24.262], [4.427, 7.789, 22.684], [0.931, 10.32, 22.87], [9.526, 4.91, 19.263], [2.68, 2.582, 24.646], [7.926, 2.542, 22.686], [2.408, 4.274, 17.317], [2.408, 9.795, 15.27], [6.183, 7.831, 24.64], [7.93, 1.29, 24.27], [4.432, 10.316, 22.883], [2.681, 3.95, 23.17], [0.981, 5.781, 19.051], [7.277, 8.946, 15.198], [2.639, 0.093, 17.17], [5.978, 5.422, 15.312], [6.18, 9.203, 23.168], [9.68, 9.206, 23.156], [6.279, 10.257, 19.278], [2.867, 4.957, 19.362], [8.574, 0.754, 16.084], [4.431, 6.536, 24.267], [2.674, 7.834, 24.637], [9.673, 2.586, 24.648], [7.926, 7.791, 22.677], [0.902, 7.537, 20.532], [0.918, 2.311, 16.107], [9.682, 5.396, 24.69], [4.43, 5.065, 22.877], [7.856, 3.633, 19.102], [9.681, 7.837, 24.627], [4.489, 7.564, 20.596], [4.427, 2.538, 22.687], [2.679, 9.202, 23.162], [6.182, 8.966, 21.017], [4.554, 3.576, 19.041], [9.718, 8.804, 20.99], [2.41, 1.111, 20.289], [7.979, 7.661, 20.476], [9.682, 0.142, 24.688], [6.181, 5.39, 24.69], [6.169, 1.157, 20.88], [2.781, 8.958, 21.017], [7.964, 2.16, 20.526], [2.676, 0.14, 24.691], [4.52, 8.793, 18.964], [7.93, 5.069, 22.875], [0.933, 7.791, 22.674], [6.178, 2.582, 24.641], [9.679, 3.954, 23.171], [9.713, 3.727, 20.984], [0.447, 2.962, 18.805], [9.733, 1.11, 20.657], [5.701, 7.591, 16.839], [7.156, 0.033, 15.675], [9.64, 6.38, 20.624], [6.078, 10.482, 17.047], [1.303, 8.623, 18.88], [7.854, 6.091, 18.864], [0.837, 3.509, 17.186], [0.698, 9.07, 15.81], [9.852, 10.24, 17.999], [5.743, 9.61, 12.62], [4.207, 0.357, 14.551], [4.54, 6.092, 18.933], [4.279, 2.065, 16.701], [1.287, 6.896, 16.458], [7.904, 4.151, 14.878], [10.029, 4.638, 16.944], [7.775, 0.981, 18.945], [5.325, 6.783, 13.391]]}, "structure_after_r2SCAN": {"cell_angstrom": [10.5, 10.5, 30.0], "elements": "O Si O O O Si Si Si Si O O Si O O Si O O Si O O O Si O O O O O Si Si Si O O O O O Si O Si O Si O O O Si Si O O O Si Si O O Si O Si O O O O O O Si O O Si O O O O O O Si Hf O O Hf O Hf O Hf O O Hf O Hf O O O O O Hf Hf Hf O O Hf O O O Hf O Hf O Hf O O O O Hf Hf Hf Hf O Hf O O O Hf O O O O O Hf O Hf O O O O Hf O O O O Hf O O O O O Hf O O O Ba V O O O O V O Ba O O O Ba Ba Ba O O Ba", "tags": "0001011010000111101011011110001101000101110000011001111010000110010101112222112111222211111122212211222211112211122221122121221111122111212222111111111111111111111", "positions_angstrom": [[9.705, 2.914, 5.384], [5.353, 4.503, 6.794], [2.316, 9.972, 5.908], [6.229, 3.476, 10.609], [0.91, 6.389, 7.724], [9.082, 6.055, 12.078], [6.633, 9.708, 11.147], [0.956, 6.766, 6.125], [1.479, 7.031, 11.751], [6.154, 0.969, 7.99], [7.594, 1.298, 5.822], [10.492, 2.656, 8.534], [0.578, 3.699, 7.438], [7.345, 8.447, 10.466], [4.9, 2.612, 10.998], [1.455, 7.204, 10.134], [1.798, 10.186, 10.572], [9.18, 1.547, 6.16], [5.475, 10.085, 10.097], [6.654, 5.392, 6.415], [1.238, 3.562, 11.707], [1.487, 9.888, 12.182], [1.204, 1.643, 8.912], [10.334, 9.875, 12.292], [7.92, 6.422, 13.063], [5.279, 1.616, 12.156], [9.274, 4.406, 12.194], [7.882, 5.614, 7.42], [3.874, 9.891, 6.445], [2.011, 6.292, 8.91], [0.078, 6.624, 12.424], [6.331, 6.132, 10.108], [5.508, 2.968, 6.277], [2.56, 5.83, 12.065], [10.183, 0.298, 5.81], [0.75, 9.684, 6.374], [4.953, 0.424, 5.742], [7.649, 7.067, 9.735], [9.308, 1.839, 7.759], [2.466, 4.449, 11.188], [9.825, 0.184, 9.9], [3.847, 3.714, 11.516], [0.666, 5.363, 5.302], [6.073, 1.426, 6.424], [3.725, 6.947, 6.607], [9.153, 5.271, 6.576], [5.13, 4.514, 8.415], [2.283, 4.841, 9.615], [10.166, 3.307, 11.426], [10.303, 4.247, 6.117], [4.221, 5.457, 6.15], [9.923, 3.399, 9.834], [0.846, 0.111, 9.337], [7.037, 1.208, 14.016], [6.32, 4.624, 9.498], [3.804, 10.355, 8.009], [9.742, 1.879, 11.999], [2.442, 7.147, 5.671], [4.506, 8.368, 6.37], [0.769, 9.697, 8.007], [0.193, 8.203, 5.908], [5.676, 0.6, 13.356], [7.807, 0.27, 11.428], [7.91, 7.113, 8.071], [4.909, 0.551, 8.959], [2.024, 8.358, 12.432], [7.689, 4.542, 8.642], [4.306, 1.862, 9.694], [3.37, 6.848, 8.204], [2.248, 0.278, 13.222], [8.919, 6.416, 10.483], [9.406, 0.392, 11.448], [1.649, 6.728, 23.87], [1.64, 2.726, 22.302], [1.648, 5.251, 22.486], [5.147, 1.474, 23.882], [5.197, 1.073, 18.644], [3.569, 10.176, 18.752], [3.398, 5.577, 24.302], [1.488, 2.397, 20.308], [6.843, 3.864, 20.667], [3.46, 6.618, 20.391], [6.896, 4.137, 22.776], [6.899, 0.326, 24.308], [1.645, 1.471, 23.882], [8.645, 10.504, 22.488], [8.306, 8.944, 18.453], [3.35, 3.838, 20.541], [6.947, 6.602, 20.436], [3.86, 8.242, 15.094], [6.917, 5.106, 19.099], [5.12, 2.407, 20.185], [8.647, 6.727, 23.872], [5.143, 7.974, 22.294], [1.647, 10.506, 22.48], [10.2, 5.099, 18.874], [3.395, 2.768, 24.256], [8.642, 2.727, 22.296], [3.069, 4.497, 16.949], [2.908, 9.978, 15.057], [6.899, 8.017, 24.25], [8.646, 1.475, 23.88], [5.148, 10.502, 22.493], [3.397, 4.135, 22.78], [1.666, 5.943, 18.73], [8.352, 9.305, 15.087], [3.124, 0.35, 16.91], [6.371, 5.178, 15.47], [6.896, 9.389, 22.778], [10.396, 9.392, 22.766], [6.95, 10.466, 18.935], [3.573, 5.162, 19.001], [9.111, 1.401, 15.78], [5.147, 6.722, 23.877], [3.39, 8.02, 24.247], [10.389, 2.771, 24.258], [8.642, 7.977, 22.287], [1.588, 7.699, 20.16], [1.592, 2.63, 15.604], [10.398, 5.582, 24.3], [5.146, 5.251, 22.487], [8.552, 3.815, 18.692], [10.397, 8.022, 24.237], [5.191, 7.757, 20.202], [5.143, 2.723, 22.297], [3.395, 9.388, 22.772], [6.889, 9.154, 20.632], [5.233, 3.777, 18.68], [10.418, 8.987, 20.597], [3.127, 1.295, 19.967], [8.679, 7.861, 20.099], [10.398, 0.327, 24.298], [6.897, 5.575, 24.3], [6.86, 1.348, 20.52], [3.502, 9.14, 20.628], [8.659, 2.356, 20.149], [3.392, 0.325, 24.301], [5.228, 8.992, 18.561], [8.646, 5.254, 22.485], [1.649, 7.976, 22.284], [6.894, 2.768, 24.251], [10.395, 4.139, 22.781], [10.427, 3.908, 20.574], [1.164, 3.041, 18.358], [10.433, 1.303, 20.293], [6.733, 7.795, 16.606], [7.877, 0.353, 15.397], [10.3, 6.563, 20.233], [6.765, 10.668, 16.698], [1.988, 8.779, 18.518], [8.54, 6.29, 18.418], [1.509, 3.717, 16.788], [1.178, 9.283, 15.568], [10.547, 10.507, 17.597], [5.913, 9.612, 12.618], [4.606, 0.625, 14.51], [5.233, 6.305, 18.566], [4.898, 2.423, 16.388], [1.82, 7.098, 16.241], [8.505, 4.096, 15.041], [10.664, 4.852, 16.645], [8.462, 1.166, 18.585], [5.372, 6.481, 13.589]]}, "run_times": ["melt and quench of 2 cells with the learned potential PET-MAD, 64 runs (163 atoms): 2,195 to 5,053 s each on 4 vCPUs (AMD EPYC, Intel Xeon).", "r²SCAN relaxation, 128 runs (163 atoms): 127 to 901 s each on 16 vCPUs (AMD EPYC, Intel Xeon).", "HSE06 single point, 4 runs (163 atoms): 440 to 866 s each on 16 vCPUs (AMD EPYC, Intel Xeon)."]}